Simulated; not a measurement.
{"step": "cyclo[C(CH2CH3)CH2CH2CH2CHCH]* → cyclo[C(CH2CH3)CH2CH2CHCHCH]* + H*", "face": "Mo(111)", "about": "Part of a network of reactions for the thermal atomic layer deposition of Mo on itself. The slab was cut from the crystal at rev-vdW-DF2's lattice (a = 3.149 Å), and is 9.7 Å thick, with its lowest 50% of atoms held. In rev-vdW-DF2 its surface energy is 8% above that of the lowest face that was tried, (110). In rev-vdW-DF2's tests of this slab with Cl, CO and an adatom, a finer k-mesh than the energies' moved an energy of adsorption by up to 0.03 eV (1.5%), a wider cell (where the site was the same) by 0.010 eV (0.6%), and more held layers by 0.06 eV (3.7%), where the percentages are of those energies' mean size.", "method": "Plane-wave PAW DFT in our DFT code. rev-vdW-DF2 made the structures and vibrations, from starts that learned potentials proposed, and r²SCAN+rVV10, optB88-vdW and RPBE are single points on those structures. optB88-vdW is close kin to rev-vdW-DF2, so their agreement shows little, and RPBE has no dispersion, so it binds large fragments too weakly. A star marks what is adsorbed. Each fragment is alone in its cell on a clean face, where a film that grows is crowded and rough. Energies are electronic, with no zero-point energy unless they say so. The slab is Mo84, with its lowest 42 atoms held, in a cell of 1.20 nm² by 27.5 Å, with a dipole correction. Its k-mesh is 2×2 shifted for structures and 3×3 shifted for energies, which are extrapolated from a Gaussian smearing of 0.2 eV. Each energy had a search for lower electronic states. rev-vdW-DF2's also tested for a magnet, and the other methods have spin only where it found one. Wavenumbers are with the slab held still, so by the reduced mass the stretch of a bond to one of its atoms is too low, by up to about half where that atom is much the lighter. Reactants and products are each at their lowest found, and apart, from runs that aren't among those timed here. Atoms count as bonded within 1.22 times the sum of their covalent radii plus 0.1 Å, and hollows of different stacking aren't told apart.", "search": "The learned potential PET-MAD began 18 scans and 40 guesses with the bonds half made, and refined the lowest, which it also tried at 24 other places. Another learned potential climbed from 32 copies of the lowest tops. DFT tried 3 of the lowest paths, and a lower one may exist. Moves between sites and conformers are taken to be faster than the step. One calculator jumped between all these structures, which is the likely cause of any warning on its trajectory's energy.", "known_errors": ["Against 15 barriers of small molecules on Ru, Rh, Ir and NiAl, derived from measurements (three are those of functionals that match molecular beams, one of them RPBE), the mean absolute error was 0.41 eV (46% of the mean size) in rev-vdW-DF2, 0.50 (55%) in r²SCAN+rVV10, 0.35 (39%) in optB88-vdW and 0.16 (18%) in RPBE. On average rev-vdW-DF2 put the 7 from the gas 0.56 eV (77%) too low, the 5 splittings on the surface 0.29 eV (31%) too low and the 3 recombinations 0.28 eV (22%) too high. In rev-vdW-DF2, 29 differences between them of over 0.2 eV (0.87 on average) were 58% off, and 86% had the right sign. So rev-vdW-DF2 missed our pass mark (0.2 eV and 25%, with differences under 50% off and 85% right in sign). RPBE met it. Trends between faces are barely tested. No measured case had a halogen, a precursor or a large ligand, or was on Mo or a silicide.", "A random 162 steps were searched again on PET-MAD alone, about three times as hard and from another seed. In rev-vdW-DF2 its top was over 0.1 eV lower (about 14% of a typical barrier) in 24, and that much higher in 11. Only 10 of the lower ones were converged saddles that lead to the products, and those were at most 0.5 eV lower.", "As a test of the program alone, VASP made r²SCAN+rVV10 single points on the same structures for 1099 steps of smaller fragments without spin. Its barriers differed from our DFT code's by a mean 0.004 eV (0.6% of their mean size), and by at most 0.03."], "outcome": "The top is a saddle that was converged on DFT's forces, with a negative curvature along its mode. DFT relaxations from its two sides gave the structures before and after it. Those could stop at 0.05 eV/Å, so either may be a shelf and no true minimum.", "top_above_the_reactants_eV": {"rev-vdW-DF2": 0.23, "r²SCAN+rVV10": 0.24, "optB88-vdW": 0.28, "RPBE": 0.27, "range": "0.05 eV, 20% of their mean size (0.05 eV without RPBE)"}, "reaction_energy_eV": {"rev-vdW-DF2": -0.48, "r²SCAN+rVV10": -0.52, "optB88-vdW": -0.46, "RPBE": -0.38, "range": "0.14 eV, 30% of their mean size (0.06 eV without RPBE)", "signs": "agree"}, "rates": {"about": "By transition-state theory, at kT/h over the highest in free energy of the top and the two sides, with no tunnelling, diffusion or count of equivalent paths. Where two fragments meet, a constant is per site, and is to be multiplied by both coverages. The adsorbate's atoms vibrate harmonically on a rigid slab, with imaginary modes and those under 50 cm⁻¹ raised to that, which understates the entropy of what is loosely bound.", "°C": [200, 300, 400], "forward": {"rev-vdW-DF2_zero_point_change_to_the_top_eV": -0.13, "rev-vdW-DF2_prefactor_over_the_top_at_300_°C_per_s": "4.9e+12", "log10_rate_constant_per_s": {"rev-vdW-DF2": [11.6, 11.8, 12.0], "r²SCAN+rVV10": [11.5, 11.7, 11.9], "optB88-vdW": [11.1, 11.4, 11.7], "RPBE": [11.2, 11.5, 11.7], "range": [0.5, 0.4, 0.3], "range_without_RPBE": [0.5, 0.4, 0.3]}}, "backward": {"rev-vdW-DF2_zero_point_change_to_the_top_eV": 0.0, "rev-vdW-DF2_prefactor_over_the_top_at_300_°C_per_s": "3.1e+12", "log10_rate_constant_per_s": {"rev-vdW-DF2": [4.9, 6.3, 7.2], "r²SCAN+rVV10": [4.3, 5.8, 6.8], "optB88-vdW": [4.6, 6.0, 7.0], "RPBE": [5.6, 6.8, 7.7], "range": [1.3, 1.0, 0.9], "range_without_RPBE": [0.6, 0.5, 0.4]}}}, "in_rev-vdW-DF2": {"apart": {"cyclo[C(CH2CH3)CH2CH2CH2CHCH]*": "C to 1 Mo (×3); H to 1 Mo (×2); C to 2 Mo (×2)", "cyclo[C(CH2CH3)CH2CH2CHCHCH]*": "C to 1 Mo (×3); H to 1 Mo (×2); C to 2 Mo (×2)", "H*": "H to 2 Mo"}, "along_the_path": {"before": {"eV_against_the_top_on_the_structures_mesh": -0.2, "parting_C13–H15_Å": 1.16, "bonded": "C to 1 Mo (×3); H to 1 Mo (×2); C to 2 Mo (×2)"}, "top": {"eV_against_the_top_on_the_structures_mesh": 0.0, "parting_C13–H15_Å": 1.51, "bonded": "C to 1 Mo (×3); H to 1 Mo (×2); C to 2 Mo (×2)"}, "after": {"eV_against_the_top_on_the_structures_mesh": -0.49, "parting_C13–H15_Å": 2.7, "bonded": "C to 1 Mo (×3); H to 1 Mo; C to 2 Mo (×2); H to 2 Mo"}}, "at_the_top": {"bonds_to_the_slab_Å": {"C5–Mo(s)": [2.55], "H7–Mo(s)": [2.08], "C8–Mo(s)": [2.16], "C9–Mo(s)": [2.39, 2.4], "C11–Mo(s)": [2.33, 2.54], "C13–Mo(s)": [2.35], "H15–Mo(s)": [1.83]}, "own_bonds_Å": {"C1–C5": 1.52, "C5–H7": 1.17, "C5–C8": 1.51, "C8–C9": 1.48, "C9–C11": 1.49, "C11–C13": 1.47, "C13–C16": 1.52, "C8–C19": 1.51, "C16–C19": 1.52}, "bader_charge_e": -1.02, "bader_charges_e": {"C1": 0.03, "C5": -0.03, "C8": -0.2, "C9": -0.27, "C11": -0.26, "C13": -0.13, "C16": 0.05, "C19": 0.06}, "work_function_eV": {"clean": 4.27, "with_it": 3.61}, "d_band_centre_of_the_bonded_atoms_when_clean_eV": -0.13, "largest_move_of_a_slab_atom_Å": 0.21, "wavenumbers_cm-1": "854i 62 95 109 150 180 183 216 246 260 291 341 395 420 482 499 513 653 680 715 730 803 819 838 915 934 962 993 1033 1044 1051 1065 1100 1122 1163 1196 1202 1231 1254 1284 1300 1305 1318 1331 1357 1361 1413 1437 1440 1485 1614 2220 2681 2839 2865 2869 2934 2966 2974 2984 3001 3001 3005", "structure_Å": "C1 0.00 0.00 3.33; H2 1.10 -0.08 3.39; H3 -0.24 0.94 2.82; H4 -0.39 0.06 4.36; C5 -0.58 -1.19 2.59; H6 -0.31 -2.15 3.08; H7 0.04 -1.30 1.61; C8 -2.05 -1.15 2.26; C9 -2.58 -2.41 1.71; H10 -1.98 -3.31 1.95; C11 -4.05 -2.66 1.78; H12 -4.31 -3.66 2.14; C13 -4.97 -1.60 2.20; H14 -5.72 -1.95 2.92; H15 -5.93 -1.00 1.19; C16 -4.38 -0.24 2.54; H17 -4.26 0.34 1.58; H18 -5.07 0.32 3.19; C19 -2.98 -0.34 3.13; H20 -3.04 -0.81 4.14; H21 -2.58 0.68 3.28; Mo(s) -1.45 -0.94 0.20; Mo(s) -3.11 -2.86 -0.57; Mo(s) -5.66 -2.46 0.11"}}, "run_times": ["a search for a fragment's poses with the learned potential PET-MAD (105 atoms): 898 s on 16 vCPUs (AMD EPYC).", "a search for a step's saddles with the learned potential PET-MAD (105 atoms): 538 s on 16 vCPUs (AMD EPYC).", "rev-vdW-DF2 search for a saddle and its ends in our DFT code, with the learned potential PET-MAD choosing the steps (105 atoms): 895 s on 16 vCPUs (AMD EPYC).", "rev-vdW-DF2 relaxation of a slab in our DFT code (84 atoms): 71 s on 16 vCPUs (Intel Xeon).", "rev-vdW-DF2 single point on a slab in our DFT code, with a search for lower electronic states, 3 runs (84 to 105 atoms): 73 to 1,062 s each on 16 vCPUs (AMD EPYC, Intel Xeon).", "r²SCAN+rVV10 single point on a slab in our DFT code, with a search for lower electronic states, 2 runs (84 to 105 atoms): 220 to 364 s each on 16 vCPUs (AMD EPYC).", "optB88-vdW single point on a slab in our DFT code, with a search for lower electronic states, 2 runs (84 to 105 atoms): 70 to 124 s each on 16 vCPUs (AMD EPYC).", "RPBE single point on a slab in our DFT code, with a search for lower electronic states, 2 runs (84 to 105 atoms): 80 to 89 s each on 16 vCPUs (AMD EPYC).", "searches for saddles and their ends with a learned potential, and not DFT (105 atoms): 21 s on one shared H100.", "rev-vdW-DF2 force constants of an adsorbate by finite differences in our DFT code, 4 runs (105 atoms): 843 to 2,915 s each on 16 vCPUs (AMD EPYC, Intel Xeon)."]}